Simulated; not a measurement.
{"formula": "Na2Mn3Cl8", "space_group": "C2/m", "property": "refractive index and optical absorption", "method": {"name": "r²SCAN+U by independent particles, moved to HSE06's gap, without excitons, local fields, phonons or spin–orbit coupling", "program": "dft", "known_error": "We have no test on magnets, and in our tests on 54 other crystals with direct gaps over 1.2 eV, it missed the refractive index measured below the gap by 3% on average."}, "notes": ["In a magnet one shift for all transitions is crude, and those within an ion's own shell, which colour many such crystals, are missing.", "The onsets share the error of HSE06's gap. We have no test on such salts of divalent manganese, and in our tests on ten ionic halides without moments, to which it gave 4 to 6 eV, HSE06 was 1.1 to 2.6 eV narrower than the measured band gap.", "The remaining notes are on the crystal's structure and ground state.", "In our tests on five chlorides and bromides, the gap in r²SCAN with a U was up to 1.5 eV too narrow.", "r²SCAN+U can choose the wrong magnetic order, or give one to a crystal that really has none."], "structure": {"cell": {"a": 13.761, "b": 7.509, "c": 6.434, "beta": 108.05}, "sites": [["Na", "4i", 0.2668, 0, 0.8451], ["Mn", "2a", 0, 0, 0], ["Mn", "4h", 0, 0.2612, 0.5], ["Cl", "4i", 0.1066, 0, 0.4063], ["Cl", "4i", 0.3881, 0, 0.5707], ["Cl", "8j", 0.1104, 0.2328, 0.8974]], "relaxed_in": "r²SCAN+U (U = 1.7 eV on Mn)", "starting_structure": "a calculated one from the Alexandria database"}, "values": {"refractive_index_at_long_wavelengths": 1.7, "electronic_permittivity": 2.9, "refractive_index_at_589_nm": 1.73, "refractive_index_at_589_nm_by_polarisation": {"perpendicular to the bc plane": 1.72, "along c": 1.73, "along b": 1.73}, "birefringence_at_long_wavelengths": 0.016, "birefringence_at_589_nm": 0.017, "abbe_number": 42, "onset_of_direct_absorption_at_1_per_μm_eV": 5.41, "onset_above_band_gap_eV": 0.27, "onset_of_direct_absorption_at_10_per_μm_eV": 6.42, "direct_absorption_at_589_nm_per_μm": 0, "efficiency_of_an_ideal_solar_cell_0.5_μm_thick_by_direct_absorption_percent": 0.0}, "ground_state": {"method": "r²SCAN+U", "program": "dft", "energy_above_hull_meV_per_atom": 6, "magnetic_order": "antiferromagnetic"}, "notes_on_the_results": {"notes": ["Every transition is moved up by 0.80 eV, which makes the least direct gap 5.14 eV, as in HSE06. That is also its band gap.", "The transition across r²SCAN+U's least direct gap is forbidden or nearly so: its Kane energy 2|p|²/m is under 0.01 eV. The first transition at that point whose mean Kane energy is 1 eV or more lies 2.08 eV higher.", "Some polarisation reaches 1 per μm at 5.39 eV, and at 6.04 eV all of them do, a spread of 0.65 eV. The first polarisation lies at 3° from b and the last nearly perpendicular to the ab plane, 87° apart. In between, the strongest absorption falls back to 1.1 per μm, at 5.51 eV.", "Up to 12 eV, the mean ε₂, smoothed by 0.1 eV, has peaks of 3.3 at 8.1 eV and 3.8 at 11.0 eV."]}, "run_times": {"this_property": ["HSE06 single point with band energies (26 atoms, 12 k-points, bands at 7 k-points, spin-polarised): 55 s on 32 vCPUs (Intel Xeon).", "r²SCAN+U single point with independent-particle optics (26 atoms, 108 k-points, 265 bands, k·p interpolation between the k-points, spin-polarised): 6.2 min on 16 vCPUs (Intel Xeon).", "r²SCAN+U single point with independent-particle optics (26 atoms, 108 k-points, 1 k-point for the optics, 89 empty bands, spin-polarised): 2.2 min on 16 vCPUs (Intel Xeon).", "Together these used 2.8 vCPU-hours."]}}